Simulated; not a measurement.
{"formula": "CsNbO(SO4)2", "space_group": "Pnma", "property": "orbital make-up of the electronic states", "method": {"name": "r²SCAN, with Löwdin's projections of the states", "program": "our DFT code", "known_error": "In our tests on 61 crystals, our DFT code and VASP agreed within 0.05 eV on a centre and 1 point on a share nine times in ten, but another choice of orbitals often changes a share by 10 to 60% of itself, and typically moves a centre by 0.1 eV, or by 0.3 for an early metal's d and 0.7 for a metal's p."}, "notes": ["Our DFT code projects the states on free atoms' orbitals, made orthogonal by Löwdin's method, and our own script averages over energy, so counts and shares are approximate.", "A shell's centre is the mean energy of the middle 80% of its filled states, over all its element's atoms, and its marks are the means around their 10% and 90% points. Its count includes its share of the bonds, so a formally empty shell has one too.", "What a shell has below the lowest energy that is counted, as in the 2s bands of N, O and F, is left out, so its count can be short.", "Energies are from the valence-band top, and states are counted down to −12 eV, or −17 for Cs 5p. A shell may have gaps between its marks, so its centre is a mean and needn't be a level. Weight in a distant band can pull a mark far out, and the centre too.", "The shares of the highest filled and the lowest empty state are means over any states that are degenerate with them. Those within 0.3 eV can differ, since a flatter band nearby can outweigh that state.", "The rest of the states lies in shells that aren't named, such as most elements' outer s, or in no orbital, as between the atoms. Most metals' empty p shells aren't projected on, so their neighbours' counts and shares take in part of that weight.", "The empty d shell of Cs isn't projected on, so the other atoms' shares take in part of that weight.", "These states are calculated without spin–orbit coupling, which would split Cs 5p.", "The remaining notes are on the crystal's structure and ground state.", "In a wide-gap oxide of Ti, V, Nb, Ta, Mo or W, the gap in r²SCAN is typically 0 to 15% below the measured edge of absorption, by our tests."], "values": {"filled_shells": {"Cs 5p": {"electrons_per_atom": 6.0, "centre_eV": -5.14, "lower_mark_eV": -5.9, "upper_mark_eV": -4.2}, "Nb 4d": {"electrons_per_atom": 2.6, "centre_eV": -3.63, "lower_mark_eV": -8.2, "upper_mark_eV": -1.6}, "S 3p": {"electrons_per_atom": 1.2, "centre_eV": -6.05, "lower_mark_eV": -7.7, "upper_mark_eV": -2.8}, "O 2p": {"electrons_per_atom": 4.8, "centre_eV": -2.69, "lower_mark_eV": -6.9, "upper_mark_eV": -0.4}}, "shares_within_0.3_eV_of_the_valence_band_top_percent": {"O 2p": 98, "the rest": 2}, "shares_within_0.3_eV_of_the_conduction_band_bottom_percent": {"Nb 4d": 76, "O 2p": 15, "S 3p": 3, "the rest": 6}, "shares_of_the_highest_filled_state_percent": {"O 2p": 98, "the rest": 2}, "shares_of_the_lowest_empty_state_percent": {"Nb 4d": 78, "O 2p": 12, "S 3p": 4, "the rest": 6}}, "structure": {"cell": {"a": 17.823, "b": 5.216, "c": 8.932}, "sites": [["Cs", "4c", 0.072, 0.25, 0.1535], ["Nb", "4c", 0.3151, 0.25, 0.0597], ["S", "4c", 0.0682, 0.25, 0.6267], ["S", "4c", 0.2979, 0.25, 0.4539], ["O", "4c", 0.0153, 0.25, 0.7485], ["O", "4c", 0.0394, 0.25, 0.477], ["O", "4c", 0.2649, 0.25, 0.3041], ["O", "4c", 0.3471, 0.25, 0.8809], ["O", "4c", 0.3785, 0.25, 0.4598], ["O", "8d", 0.1211, 0.0227, 0.6496], ["O", "8d", 0.2311, 0.5198, 0.0384]], "relaxed_in": "r²SCAN", "starting_structure": "a calculated one from the Materials Project"}, "ground_state": {"method": "r²SCAN", "program": "our DFT code", "energy_above_hull_meV_per_atom": 0, "magnetic_order": "none"}, "notes_on_the_results": {"notes": ["The highest energy at which Cs 5p holds most of the states is −4.78 eV, and the next band begins 0.80 eV above that."]}, "run_times": {"this_property": ["Our DFT code, r²SCAN single point with density of states (52 atoms, 45 k-points, 308-point k-mesh for the density of states): 2.4 min on 16 vCPUs (AMD EPYC)."]}}